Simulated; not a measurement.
{"formula": "Hf3Pd4Sb4", "space_group": "I-42m", "property": "electric field gradients and quadrupole couplings", "method": {"name": "r²SCAN", "program": "dft", "known_error": "In our tests on 74 crystals, 83 quadrupole couplings of various elements lay typically 10% from the measured ones, and within 25% four times in five, though small ones can be far off."}, "notes": ["The gradients are for atoms at rest. Vzz is the tensor's principal value of largest size. A coupling is the size of eQVzz/h, for the isotope's tabulated quadrupole moment Q (Stone, IAEA, INDC(NDS)-0833, 2021). A site's number counts its element's sites in the structure's order.", "Spin–orbit coupling is left out, which can move the gradients at and beside Hf and Sb. In our tests it moved some heavy elements' by next to nothing, and Bi's in Bi₂Se₃ by over half."], "caution": "The crystal's structure or ground state is in some doubt; see the notes after the results.", "values": {"sites": {"Hf1": {"Vzz_1e21_V_per_m2": -4.32, "asymmetry": 0.0, "isotope": "177Hf", "quadrupole_coupling_size_MHz": 352, "highest_NQR_line_MHz": 75.4}, "Hf2": {"Vzz_1e21_V_per_m2": -1.61, "asymmetry": 0.0, "isotope": "177Hf", "quadrupole_coupling_size_MHz": 131, "highest_NQR_line_MHz": 28.1}, "Pd": {"Vzz_1e21_V_per_m2": null}, "Sb1": {"Vzz_1e21_V_per_m2": -1.79, "asymmetry": 0.79, "Vzz_axis": "along c", "isotope": "121Sb", "quadrupole_coupling_size_MHz": 23.5, "highest_NQR_line_MHz": 6.43}, "Sb2": {"Vzz_1e21_V_per_m2": -7.61, "asymmetry": 0.38, "Vzz_axis": "at right angles to c", "isotope": "121Sb", "quadrupole_coupling_size_MHz": 99.9, "highest_NQR_line_MHz": 29.2}}}, "structure": {"cell": {"a": 6.326, "c": 12.442}, "sites": [["Hf", "2a", 0, 0, 0], ["Hf", "4d", 0, 0.5, 0.25], ["Pd", "8i", 0.2393, 0.2393, 0.1292], ["Sb", "4c", 0, 0.5, 0], ["Sb", "4e", 0, 0, 0.2608]], "relaxed_in": "r²SCAN", "starting_structure": "a calculated one from the Open Quantum Materials Database"}, "ground_state": {"method": "r²SCAN", "program": "dft", "energy_above_hull_meV_per_atom": 0, "magnetic_order": "none"}, "notes_on_the_results": {"notes": ["In 10²¹ V/m², Vzz comes out as −2.42 (asymmetry 0.40) at Pd. That isn't given as a value, since it's what is left of large parts that cancel, on which our codes have disagreed.", "By Löwdin's projections, Sb1's p orbital along the axis of Vzz holds 1.27 electrons, and the two across it 1.26 each on average; Sb2's p orbital along the axis of Vzz holds 1.28 electrons, and the two across it 1.20 each on average. These counts move charge from anions to cations, so they compare only between sites with like neighbours, and to about 0.03 electron. In our tests an imbalance of under 0.2 electron followed the gradient poorly.", "The remaining notes are on the crystal's structure and ground state.", "Without spin–orbit coupling, a narrow gap in r²SCAN of a compound of Sb, Te, Hg or Tl can be too wide as well as too narrow."]}, "run_times": {"this_property": ["r²SCAN single point with electric field gradients (11 atoms, 147 k-points): 28 s on 4 vCPUs (AMD EPYC).", "r²SCAN single point (11 atoms, 147 k-points): 32 s on 4 vCPUs (AMD EPYC).", "Together these used 4.0 vCPU-minutes."]}}